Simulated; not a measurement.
{"formula": "Y2SeF4", "space_group": "R-3m", "property": "band gap under pressure", "method": {"name": "r²SCAN, from cells of slightly less and more volume with the shape and atoms relaxed, at 0 K", "program": "dft", "known_error": "In our tests of r²SCAN on nine mostly stiff crystals without moments, the gap's dE/d ln V was on average 1.0 eV from the measured one and its dE/dP 7 meV per GPa, though a soft crystal's error per GPa can be many times that."}, "notes": ["The remaining notes are on the crystal's structure and ground state.", "The gap of a halide in r²SCAN is typically 25 to 35% too narrow, by our tests."], "values": {"gap_slope_with_pressure_meV_per_GPa": 23.4, "gap_slope_with_log_volume_eV": -2.7, "least_direct_gap_slope_with_log_volume_eV": -2.68, "hydrostatic_bulk_modulus_GPa": 115}, "structure": {"cell": {"a": 3.949, "c": 22.262}, "sites": [["Y", "6c", 0, 0, 0.2418], ["Se", "3a", 0, 0, 0], ["F", "6c", 0, 0, 0.1401], ["F", "6c", 0, 0, 0.4315]], "relaxed_in": "r²SCAN", "starting_structure": "a guess, made by putting other elements into another crystal's structure, and relaxing or resizing it with learned potentials"}, "ground_state": {"method": "r²SCAN", "program": "dft", "energy_above_hull_meV_per_atom": 22, "band_gap_eV": 3.76, "magnetic_order": "none"}, "notes_on_the_results": {"notes": ["With 2% less and more volume (steps of 0.02 in ln V), and the shape and atoms relaxed, the pressure changes by +2.41 and −2.21 GPa, which is a bulk modulus of 115 GPa. Each 1% of volume changes a by 0.30% and c by 0.41%.", "The r²SCAN gap changes by +53 meV when squeezed and by −55 meV when stretched, so dE/d ln V is −2.70 eV and dE/dP is 23.4 meV per GPa.", "The gap stays direct, so the least direct gap has nearly the same slope."]}, "run_times": {"this_property": ["r²SCAN relaxation in a fixed cell, 5 runs (7 atoms, 400 k-points): from 9 s (1 step) to 16 s (3 steps) on 4 vCPUs (AMD EPYC), summing to 68 s.", "r²SCAN single point with band energies, 3 runs (7 atoms, 100 k-points, bands at 46 k-points): 5 to 6 s each on 4 vCPUs (AMD EPYC), summing to 17 s.", "Together these used 5.7 vCPU-minutes."]}}